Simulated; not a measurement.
{"formula": "Mn5O8", "space_group": "C2/m", "property": "band gap", "method": {"name": "HSE06, without phonons or spin–orbit coupling", "program": "dft", "known_error": "In our tests on 44 magnetic insulators of 3d metals, HSE06 missed the measured gap, mostly an edge of absorption, by 0.7 eV on average, and was usually too wide."}, "notes": ["Whether the gap is direct is judged in the zone of the magnetic cell, which is twice as large as the crystal's primitive cell and folds its bands.", "The remaining notes are on the crystal's structure and ground state.", "r²SCAN+U can choose the wrong magnetic order, or give one to a crystal that really has none."], "structure": {"cell": {"a": 10.357, "b": 5.731, "c": 4.876, "beta": 109.27}, "sites": [["Mn", "2a", 0, 0, 0], ["Mn", "4h", 0, 0.2595, 0.5], ["Mn", "4i", 0.2809, 0, 0.8439], ["O", "4i", 0.1026, 0, 0.4072], ["O", "4i", 0.3944, 0, 0.5644], ["O", "8j", 0.1097, 0.2252, 0.8941]], "relaxed_in": "r²SCAN+U (U = 1.7 eV on Mn)", "starting_structure": "a measured one from the Crystallography Open Database"}, "values": {"band_gap_eV": 2.45, "gap_type": "direct", "least_direct_gap_eV": 2.45, "sizes_of_the_largest_moments_within_atomic_spheres_μB": {"Mn": 4.13}}, "measured": ["Measured: ordered moment 2.4 μB (for Mn, 9 K, neutron powder diffraction)."], "ground_state": {"method": "r²SCAN+U", "program": "dft", "energy_above_hull_meV_per_atom": 0, "band_gap_eV": 1.53, "magnetic_order": "antiferromagnetic", "kind_of_order_is_decided_in_this_method": false}, "run_times": {"this_property": ["HSE06 single point with band energies (26 atoms, 30 k-points, bands at 8 k-points, spin-polarised): 4.5 min on 16 vCPUs (AMD EPYC)."]}}